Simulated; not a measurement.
{"formula": "Y4MgGa3", "space_group": "P4/mmm", "property": "optical response and colour of a metal", "method": {"name": "r²SCAN", "program": "dft", "known_error": "In our tests on 21 metals, its reflectance near 633 nm missed the measured one by 4 percentage points in the median, but by 19 to 28 in copper, TiN and AuAl₂, and in an earlier test by 38 in VN."}, "notes": ["The spectrum is that of independent particles, without local fields or spin–orbit coupling. The free electrons' damping isn't calculated, but taken as 0.1 eV. The transitions between bands are smeared by 0.1 eV, and their lifetimes, which would smooth peaks and dips, are left out.", "A reflectance is a flat surface's at normal incidence, and the colour is that of its mirror reflection in daylight. They and ε are means over polarisations. The film is free-standing and has that mean ε, and the sunlight is AM1.5G. The sphere is far smaller than the wavelength, and a value for a range is a mean over photon energy.", "The lowest plasmon is taken as the first energy at which ε₁ rises through zero with an ε₂ under 2, or under 5 if that zero is sharp. The strongest peak of energy loss can lie far higher. Over 8 eV ε₁ often grazes zero, so the plasmon can be many eV wide, and another zero could have counted. Its energy hasn't been tested against measurement."], "values": {"unscreened_plasma_energy_of_free_electrons_eV": 3.44, "polarisation_of_plasmon_and_onset": "none, as they are those of the mean ε", "lowest_plasmon_eV": 13.26, "interband_onset_eV": null, "reflectance_percent": {"450 nm": 58, "550 nm": 60, "633 nm": 59, "650 nm": 59}, "permittivity_at_633_nm": {"ε1": -0.24, "ε2": 28}, "interband_ε2": {"0.5 eV": 7.9, "0.75 eV": 16, "1 eV": 23, "1.25 eV": 31, "1.5 eV": 38, "2 eV": 28, "3 eV": 15, "5 eV": 5.0}, "plasmonic_quality_−ε1/ε2_at_633_nm": 0.01, "colour_CIELAB": {"L*": 81, "a*": 0, "b*": 2, "C*": 2}, "sunlight_absorbed_by_an_opaque_piece_percent": 43, "daylight_through_a_10_nm_film_percent": 18, "width_of_hyperbolic_range_eV": 0.0, "absorption_of_a_small_sphere_in_water_um2_per_um3": {"400 to 700 nm": 13, "700 to 1350 nm": 3.3}, "mean_interband_ε2_from_800_to_2500_nm": 24}, "structure": {"cell": {"a": 5.104, "c": 7.232}, "sites": [["Y", "4i", 0, 0.5, 0.2577], ["Mg", "1a", 0, 0, 0], ["Ga", "1b", 0, 0, 0.5], ["Ga", "1c", 0.5, 0.5, 0], ["Ga", "1d", 0.5, 0.5, 0.5]], "relaxed_in": "r²SCAN", "starting_structure": "a calculated one from the Alexandria database"}, "ground_state": {"method": "r²SCAN", "program": "dft", "energy_above_hull_meV_per_atom": 107, "magnetic_order": "none"}, "notes_on_the_results": {"notes": ["The free electrons' plasma energy is 3.44 eV (3.4 across c and 3.5 along c). The mean ε₁ first rises through zero at 0.58 eV, but with an ε₂ of 14 that is too damped to count as a plasmon. The lowest zero that is sharp, or has little loss, is the plasmon at 13.26 eV.", "Up to 8 eV, the mean ε₂ of the transitions between bands has a local peak of 38 at 1.5 eV. It is already over 1 at 0.3 eV, the lowest energy that is looked at, so no onset is given. A clear window, in which it stays under 1 just above the plasmon, is looked for only where the plasmon lies under 5 eV.", "The absorption of a small sphere of it in water has no strong, clear peak between 0.5 and 5 eV, but rises to 100 μm² per μm³ by 5 eV. The sphere's plasmon needs ε₁ near −3.5 and a small ε₂.", "From 1.67 eV to 1.85 eV, ε₁ is negative for one polarisation and positive for another. But to count as hyperbolic it has to be larger in size than ε₂ in both, and no such range is 0.05 eV wide. Within that stretch it comes nearest at 1.76 eV, where ε is −1.6 + 29i across c and 3.3 + 33i along c."]}, "run_times": {"this_property": ["r²SCAN single point with independent-particle optics (8 atoms, 288 k-points, 144-point k-mesh for the optics, 121 bands, k·p interpolation between the k-points): 53 s on 4 vCPUs (AMD EPYC)."]}}